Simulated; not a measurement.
{"formula": "Zr2Ga3", "space_group": "Fdd2", "property": "electron–phonon coupling and superconductivity", "method": {"name": "Harmonic phonons and their coupling to the electrons by linear response in r²SCAN, without spin–orbit coupling, and then the isotropic Eliashberg equations, with an assumed μ* of 0.13, the conventional value (arXiv:cond-mat/9604124), which we take at the phonons' root mean square energy", "program": "dft", "known_error": "In our tests on 39 superconductors it gave 0.3 to 5.5 times the measured transition temperature, and typically 1.3 times, on 20 its λ was typically 1.5 times the value inferred from experiment, and a few metals that hardly superconduct, or don't, got transitions of up to 12 K."}, "notes": ["The mesh of phonons stands for a supercell 14 Å wide. The electrons' smearing of 0.4 eV, with which the phonons were calculated, can hide a weak charge-density wave. For the sums over the Fermi surface, the phonons and their coupling were interpolated onto a much denser mesh.", "A transition temperature of zero means that none was found down to 0.1 K.", "Our own script gets the gap at 0 K, which is Δ and not 2Δ, from the isotropic transition by Mitrović's fit, the coherence length from that gap, and the penetration depth from λ and the plasma energy, as means over directions for a crystal without defects."], "caution": "Some of these results are doubtful; see the notes after them.", "values": {"electron_phonon_coupling_lambda": 0.36, "lambda_by_the_element_that_moves": {"Zr": 0.14, "Ga": 0.22}, "three_lowest_branches_share_of_lambda_percent": 19, "most_strongly_coupled_share_of_the_zone_that_gives_half_of_lambda_percent": 42, "superconducting_temperature_K": 0.14, "superconducting_temperature_at_other_mu_star_K": {"0.10": 0.4, "0.16": 0}, "superconducting_temperature_anisotropic_K": 0.16, "superconducting_temperature_by_mcmillans_formula_K": 0.15, "superconducting_temperature_by_allen_and_dynes_formula_K": 0.16, "superconducting_gap_meV": 0.021, "london_penetration_depth_nm": 69, "coherence_length_nm": 3100, "sommerfeld_coefficient_with_phonon_enhancement_mJ_per_K2_per_mol_of_formula_units": 7.1, "states_of_both_spins_at_fermi_level_per_eV_per_atom": 0.44, "plasma_energy_eV": 3.3, "root_mean_square_fermi_speed_1e6_m_per_s": 0.41, "coupling_weighted_logarithmic_mean_phonon_energy_meV": 17, "coupling_weighted_root_mean_square_phonon_energy_meV": 19, "lambda_times_mean_square_phonon_energy_meV2": 130, "phonon_energy_below_which_half_of_lambda_lies_meV": 18, "highest_phonon_energy_meV": 31}, "structure": {"cell": {"a": 9.459, "b": 13.804, "c": 5.497}, "sites": [["Zr", "16b", 0.0714, 0.198, 0], ["Ga", "8a", 0, 0, 0.1412], ["Ga", "16b", 0.0703, 0.1169, 0.5093]], "relaxed_in": "r²SCAN", "starting_structure": "a calculated one from the Materials Project"}, "ground_state": {"method": "r²SCAN", "program": "dft", "energy_above_hull_meV_per_atom": 0, "magnetic_order": "none"}, "notes_on_the_results": {"notes": ["The anisotropic transition temperature is from equations that let the gap vary over the Fermi surface, and follow the density of states away from the Fermi level. At a quarter of that temperature, the middle 90% of the states at the Fermi level have gaps of 0.018 to 0.029 meV, a spread of 47% of their mean. With a transition under 1 K, that spread is unsure, and isn't among the values.", "With an eighth of the points on the mesh for the Fermi surface, λ comes out 4% higher, and the transition within 0.1 K. The full mesh's density of states is within 3% of the converged one. The phonons' own mesh wasn't refined. The phonons were calculated directly at none of the wavevectors that would double the primitive cell, so an instability there could be missed."]}, "run_times": {"this_property": ["r²SCAN single point, 2 runs (10 atoms): 9 s (63 k-points) and 40 s (480 k-points) on 4 vCPUs (AMD EPYC).", "r²SCAN relaxation (10 atoms, 245 k-points, 3 steps): 9 s on 16 vCPUs (AMD EPYC).", "r²SCAN DFPT electron–phonon coupling with its ground state, Boltzmann resistivity and Eliashberg equations (10 atoms, 120 k-points, 15-point q-mesh, 3,240-point fine k- and q-mesh): 3.6 h on 60 vCPUs (Intel Xeon).", "Together these used 215 vCPU-hours."]}}